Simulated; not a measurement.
{"material": "amorphous Zn₇₄Al₁₈Sn₈ oxide", "nominal_atomic_percent": {"Al": 8.29, "O": 53.92, "Sn": 3.69, "Zn": 34.1}, "how_its_cells_were_made": "The learned potential PET-MAD-S 1.6 cooled 6 melts of about 100 atoms (starting temperature 3000 to 3500 K) at 65 to 200 K/ps, with its pressure corrected to DFT's, to 45% of their starting temperature, and then to 300 K in a few ps. VASP, in r²SCAN+rVV10 without spin, then relaxed each glass's atoms and volume at 0 K. Springs kept the hot anions from pairing. So fast a quench leaves more disorder than a real glass has, and the composition may really crystallise or unmix.", "cell": "Number 6 of 6. One cell's values scatter about the glass's.", "atoms_in_the_cell": {"Al": 10, "O": 56, "Sn": 3, "Zn": 35}, "structure": {"method": "A learned potential's quench, last relaxed in r²SCAN+rVV10 by our DFT code.", "cubic_cell_side_angstrom": 10.803, "positions_angstrom": {"Al": [[9.11, 0.17, 8.97], [0.68, 8.78, 3.09], [0.53, 0.68, 0.21], [1.96, 0.18, 2.3], [7.72, 0.99, 3.71], [5.87, 3.38, 7.65], [6.11, 3.34, 4.8], [4.27, 3.33, 10.06], [6.48, 9.93, 1.77], [8.91, 4.8, 0.71]], "O": [[3.3, 1.15, 2.99], [4.46, 3.69, 4.37], [7.88, 9.0, 1.15], [9.76, 5.5, 5.29], [6.45, 6.96, 10.41], [1.76, 4.38, 0.47], [7.85, 5.8, 2.18], [6.91, 10.25, 3.44], [8.48, 0.43, 5.25], [7.19, 4.75, 5.03], [0.31, 9.96, 1.52], [1.03, 1.69, 1.63], [2.23, 1.8, 6.19], [0.68, 7.36, 1.71], [9.9, 3.96, 10.21], [7.32, 4.4, 7.95], [10.27, 0.05, 7.64], [0.58, 7.93, 6.77], [0.82, 1.57, 9.51], [10.34, 2.62, 4.53], [6.62, 2.31, 3.49], [9.64, 0.38, 10.6], [4.07, 6.78, 4.43], [10.7, 3.28, 7.67], [8.04, 1.53, 8.65], [2.44, 9.19, 2.43], [7.42, 3.87, 0.32], [1.26, 7.63, 4.34], [5.55, 2.56, 9.17], [2.18, 4.66, 3.08], [9.48, 6.2, 7.98], [3.15, 10.16, 8.21], [6.19, 2.36, 6.28], [6.33, 10.12, 6.92], [2.22, 10.69, 0.21], [9.27, 6.53, 0.17], [9.67, 8.54, 3.46], [4.25, 2.97, 0.96], [8.35, 7.84, 5.84], [4.39, 5.06, 9.64], [4.6, 5.91, 1.55], [1.81, 4.91, 6.11], [6.41, 6.82, 7.28], [9.97, 4.39, 2.15], [3.23, 7.64, 10.53], [3.38, 7.25, 7.26], [5.09, 8.94, 1.97], [3.58, 9.63, 5.23], [8.57, 9.22, 8.83], [6.33, 0.7, 1.0], [0.79, 8.34, 9.56], [4.61, 4.47, 6.99], [9.13, 1.05, 2.68], [1.37, 5.52, 8.89], [0.99, 10.55, 3.94], [2.88, 2.86, 9.09]], "Sn": [[1.71, 8.68, 0.54], [0.97, 3.61, 9.52], [8.1, 5.82, 6.55]], "Zn": [[0.82, 5.45, 1.92], [5.09, 1.72, 2.22], [8.91, 3.38, 8.63], [4.86, 6.47, 6.14], [2.54, 3.05, 1.96], [6.94, 2.03, 10.51], [10.23, 7.49, 5.16], [4.2, 5.16, 3.22], [3.22, 3.42, 5.86], [2.75, 0.87, 9.24], [5.0, 7.67, 0.63], [8.7, 4.9, 3.69], [2.72, 8.34, 8.69], [10.36, 2.57, 2.59], [4.03, 8.59, 3.54], [0.48, 6.0, 7.16], [9.18, 10.36, 1.5], [8.06, 7.98, 10.24], [7.32, 8.61, 7.4], [10.61, 6.56, 9.64], [3.14, 5.7, 0.23], [10.48, 8.97, 8.02], [6.08, 5.82, 8.96], [2.72, 0.55, 4.84], [8.08, 9.27, 4.6], [3.16, 5.41, 8.01], [8.89, 7.44, 2.02], [0.21, 3.81, 5.75], [10.32, 0.72, 4.64], [0.72, 1.45, 7.35], [2.15, 5.96, 4.52], [2.28, 8.36, 5.92], [4.5, 10.07, 6.91], [6.3, 5.25, 1.07], [7.38, 0.91, 6.82]]}}, "density": {"method": "The volume that VASP's r²SCAN+rVV10 gave after the learned potential's quench.", "known_error": "It was 4% from the measured density (root mean square) in 45 oxide glasses and dense films.", "g_per_cm3": 5.02}, "thermal_conductivity": {"method": "Calculated by the harmonic theory of Allen and Feldman, in r²SCAN+rVV10 without spin, by our plane-wave PAW DFT code. That relaxed the cell's atoms again at its volume, to 0.003 eV/Å, and found its force constants by perturbation theory, at 500 eV and Γ. They were interpolated to 4×4×4 wavevectors, with the long-ranged forces of the Born charges. A mode's diffusivity sums its couplings to the others by the heat flux, and we gave that sum's delta function a Gaussian's standard deviation of 1 meV, which is four spacings of the lower half of the modes. The modes have Bose–Einstein statistics, and the structure is frozen at every temperature. Anharmonicity, the long free paths of sound waves, any electrons' heat and a film's interfaces are left out.", "known_error": "It usually reads low, and it failed its check on films. For about 55 bulk oxide glasses at room temperature, it gave a median 0.8 of the measured value, and 0.65 to 1.1 for eight in ten. About a quarter of those were measured as diffusivities, which we multiplied by our own heat capacities. For 19 oxide and nitride films the median was 0.8 too, but that range was 0.5 to 1.6, and it predicted the changes between one laboratory's films no better than assuming none. In–Zn and In–Ga–Zn oxides read 0.45 to 0.75, and no oxide of Hf or Zr could be checked. Other temperatures are nearly unchecked, and the cold values can be much lower still, as Si₃N₄'s was at 100 K.", "at_300_k_w_per_m_k": 0.766, "along_x_y_and_z_at_300_k_w_per_m_k": [0.75, 0.739, 0.81], "by_temperature_w_per_m_k": {"100 K": 0.439, "150 K": 0.572, "200 K": 0.661, "250 K": 0.723, "300 K": 0.766, "400 K": 0.819, "500 K": 0.848, "600 K": 0.866}}, "dielectric_response": {"method": "Perturbation theory in r²SCAN+rVV10 by our DFT code, on a shifted 2×2×2 mesh, with the ions' part from the harmonic modes at Γ. One soft mode can dominate that part in a cell.", "known_error": "These weren't themselves checked against measurements. In 356 oxide cells both constants were a median 2% above those of a method in VASP, whose static constant erred by about 25% against measured oxides. That one was 1.6 to 1.8 times too high for five of nine films with much La or Zr, and only 0.4 to 0.6 of the four highest measured constants, those of Nb₂O₅, SrTa₂O₆, LaLuO₃ and a bismuth borate.", "electronic_dielectric_constant": 3.71, "static_dielectric_constant": 11.8, "mean_born_charges_e": {"Al": 2.72, "O": -1.99, "Sn": 3.8, "Zn": 2.08}}, "notes_on_the_results": {"remarks": ["2 of the 6 melts showed Bragg peaks at first, and ended amorphous only when cooled again, faster."]}, "run_times": ["r²SCAN+rVV10 relaxation, perturbation theory with a field and Allen–Feldman sums in our DFT code (104 atoms): 566 s on 16 vCPUs (AMD EPYC)."]}